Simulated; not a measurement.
{"formula": "YRhAu2", "space_group": "P4/mmm", "property": "Bader charges", "method": {"name": "r²SCAN, with Bader's analysis of the density", "program": "our DFT code", "known_error": "In our tests on over 100 crystals, our DFT code's and VASP's mean charges of an element differed by 0.01 e in the median, and by about 0.3 e at most, in perchlorates, where our DFT code's match a calculation with all the electrons."}, "notes": ["A Bader charge is not an oxidation state: in a salt it's usually smaller, and in an alloy it also counts how the atoms share the space.", "Our own script averages the atoms' charges, and gives any maximum of the density on a bond between two like atoms of a non-metal or metalloid to those atoms.", "Electrons between the atoms, as in an electride, count as an atom's unless the density has a maximum there.", "The values leave out spin–orbit coupling."], "values": {"mean_charges_e": {"Y": 1.78, "Rh": -0.51, "Au": -0.63}, "mean_basin_volumes_Å3": {"Y": 13.0, "Rh": 18.6, "Au": 20.4}}, "structure": {"cell": {"a": 4.081, "c": 4.349}, "sites": [["Y", "1a", 0, 0, 0], ["Rh", "1c", 0.5, 0.5, 0], ["Au", "2e", 0, 0.5, 0.5]], "relaxed_in": "r²SCAN", "starting_structure": "a calculated one from the Alexandria database"}, "ground_state": {"method": "r²SCAN", "program": "our DFT code", "energy_above_hull_meV_per_atom": 0, "magnetic_order": "none"}, "run_times": {"this_property": ["Our DFT code, r²SCAN single point with Bader charges (4 atoms, 2,816 k-points): 13 s on 4 vCPUs (AMD EPYC)."]}}